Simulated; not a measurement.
{"formula": "C3H3O3N3", "space_group": "C2/c", "property": "relaxed structure and formation energy", "method": {"name": "r²SCAN+rVV10", "program": "dft", "known_error": "On molecular and organic crystals with hydrogen in our tests, none with a Hubbard U, it put 14 formation energies 0.1 eV per atom below their measured enthalpies, and made volumes 5% too small, on average. Its competing phases and elements may have used any of our builds. Put on one zero, their energies agreed within 0.13 meV per atom in nine of ten, but about one magnetic run in fifty ended in another state."}, "notes": ["The hull is built from a list of measured and predicted phases of these elements, in the same method. Most of those were relaxed by a learned potential and then loosely by DFT, which in a few left the potential's cell as it was.", "The formation energy leaves out zero-point energy, which matters with so much hydrogen, and in our tests those of compounds rich in N–H bonds lay 0.06 to 0.19 eV per atom below their measured enthalpies.", "The cohesive energy is relative to free atoms, and not to free molecules.", "A label such as C1 counts that element's sites, in the structure's order.", "The formation energy is relative to graphite, H₂ molecules, O₂ molecules and N₂ molecules.", "Another structure of this formula may hold other molecules, as an isomer does, and then isn't a form of the same compound.", "In a crystal of molecules, the gap in r²SCAN+rVV10 was typically 35 to 45% narrower than by G₀W₀ in our tests."], "structure": {"cell": {"a": 7.588, "b": 6.718, "c": 8.958, "beta": 89.24}, "sites": [["C", "4e", 0, 0.0841, 0.25], ["C", "8f", 0.1001, 0.397, 0.3545], ["H", "4e", 0, 0.6438, 0.25], ["H", "8f", 0.17, 0.1178, 0.4273], ["O", "4e", 0, 0.9026, 0.25], ["O", "8f", 0.1878, 0.4903, 0.4445], ["N", "4e", 0, 0.4913, 0.25], ["N", "8f", 0.095, 0.1934, 0.3501]], "relaxed_in": "r²SCAN+rVV10", "before_relaxation": {"source": "a measured one from the Crystallography Open Database", "space_group": "C2/c", "cell": {"a": 7.916, "b": 6.737, "c": 9.078, "beta": 90.74}, "sites": [["C", "4e", 0, 0.0811, 0.25], ["C", "8f", 0.099, 0.3933, 0.3536], ["H", "4e", 0, 0.623, 0.25], ["H", "8f", 0.1491, 0.125, 0.4108], ["O", "4e", 0, 0.9015, 0.25], ["O", "8f", 0.1851, 0.485, 0.4424], ["N", "4e", 0, 0.4871, 0.25], ["N", "8f", 0.093, 0.1903, 0.3488]]}}, "values": {"formation_energy_eV_per_atom": -0.711, "energy_above_hull_meV_per_atom": 0, "cohesive_energy_eV_per_atom": 5.13, "band_gap_eV": 5.25, "gap_is_direct": true, "least_direct_gap_eV": 5.25, "density_g_per_cm3": 1.88, "volume_Å3_per_atom": 9.51, "magnetic_order": "none", "dimensions_of_bonding": 0, "is_polar": false, "nearest_neighbours_Å": {"H–N": 1.02, "C–O": 1.22}, "neighbours": {"C1 and C2": "1 O at 1.22 Å and 2 N at 1.37 Å", "H1 and H2": "1 N at 1.02 to 1.03 Å, facing 1 O at 1.74 Å (N–H···O 174 to 180°)", "O1 and O2": "1 C at 1.22 Å", "N1 and N2": "1 H at 1.02 to 1.03 Å and 2 C at 1.37 Å (C–N–C 125°)"}, "lowest_mixture_of_other_formulas": [{"formula": "NH4HCO3", "space_group": "Pccn", "share_of_atoms": 0.5, "formation_energy_eV_per_atom": -0.965, "structure_is_from": "the Materials Project"}, {"formula": "N2", "space_group": "P4_2/mnm", "share_of_atoms": 0.2, "formation_energy_eV_per_atom": -0.047, "structure_is_from": "the Materials Project"}, {"formula": "CO2", "space_group": "Pa-3", "share_of_atoms": 0.15, "formation_energy_eV_per_atom": -1.384, "structure_is_from": "the Materials Project"}, {"formula": "C", "share_of_atoms": 0.15}], "energy_above_that_mixture_meV_per_atom": -12}, "measured": ["Measured at 293 K: a = 7.916 Å, b = 6.737 Å, c = 9.078 Å and β = 90.74° (Söllradl et al., Chemistry of Materials, 2015; COD 4002212). The relaxed volume is 5.7% smaller. In the measured cell, the relaxed fractional coordinates put every atom but H within 0.05 Å of its measured place, and every H within 0.23 Å. A measured place of H is often rough, above all where it was found with X-rays, which hardly see H and put it too near the atom that it is bonded to.", "Measured: volume 10.08 Å³/atom (293 K, diffraction).", "Measured: volume 9.82 Å³/atom (diffraction)."], "notes_on_the_results": {"notes": ["DFT reaches this structure both by itself and after a learned potential has taken the relaxation's first steps. No distortion of lower symmetry was looked for, except any that an order of spins or orbitals brings, so the crystal may be unstable against one.", "Its volume ends 6% smaller than in the measured structure from which it began. The calculation leaves out thermal and zero-point expansion.", "Through its 1 O and 2 N, each C shares corners with 2 C (C–N–C 125°).", "The strongest bonds, judged by their lengths, form separate C₃H₃O₃N₃ groups, and the shortest contact between those is H–O at 1.74 Å. Between atoms other than H it is O–N at 2.76 Å.", "Another structure of this formula, one from the Materials Project in space group C2/c too but with its atoms arranged differently, lies 8 meV per atom above the crystal.", "No moments survive from a start with parallel spins.", "The band gap is direct, at a point near k = (0, 0.58, 0). Here k is in the reciprocal axes of the conventional cell."]}, "run_times": {"relaxation_and_ground_state": ["r²SCAN+rVV10 single point, 2 runs (24 atoms, 48 k-points, spin-polarised): 7 to 8 s each on 16 vCPUs (AMD EPYC).", "r²SCAN+rVV10 relaxation, 4 runs (24 atoms): from 9 s (30 k-points, 7 steps) to 12 s (192 k-points, 2 steps) on 16 vCPUs (AMD EPYC), summing to 44 s.", "r²SCAN+rVV10 single point with band energies, 3 runs (24 atoms, 48 k-points): from 5 s (bands at 89 k-points) to 5 s (bands at 15 k-points) on 16 vCPUs (AMD EPYC), summing to 15 s.", "Together these used 20 vCPU-minutes."]}}